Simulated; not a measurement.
{"formula": "LaRuSbO6", "space_group": "P312", "property": "lattice thermal conductivity", "of": {"temperature_K": 300}, "method": {"name": "harmonic phonons by finite displacements in r²SCAN", "program": "The DFT code for the forces and phonopy 4.13 for the interpolation, with our own scripts for the force constants and sums"}, "notes": ["The values leave out spin–orbit coupling.", "The remaining notes are on the crystal's structure and ground state.", "The magnetic orders were compared without spin–orbit coupling, which is strong on Ru, and can change which is lowest.", "r²SCAN can choose the wrong magnetic order, or give one to a crystal that really has none."], "caution": "Some of these results are doubtful; see the notes after them.", "structure": {"cell": {"a": 5.273, "c": 5.182}, "sites": [["La", "1a", 0, 0, 0], ["Ru", "1d", "1/3", "2/3", 0.5], ["Sb", "1f", "2/3", "1/3", 0.5], ["O", "6l", -0.0008, 0.3709, 0.2879]], "relaxed_in": "r²SCAN", "starting_structure": "a calculated one, made by putting other elements into a structure from the Materials Project or the Crystallography Open Database and relaxing it with the learned potential PET-OMat"}, "values": {"conductivity_W_per_m_K": null}, "ground_state": {"method": "r²SCAN", "program": "dft", "energy_above_hull_meV_per_atom": 37, "magnetic_order": "antiferromagnetic"}, "notes_on_the_results": {"notes": ["No conductivity was calculated, since the Boltzmann equation needs every phonon to be real.", "Harmonic force constants are symmetric, but those from this crystal's frozen waves depart from that by up to 0.47 eV/Å², where under 0.01 is usual. So the waves' forces are unsound, perhaps because the electrons didn't keep one state as the atoms moved, and they don't show whether the crystal would distort. None of the spectrum's numbers counts as a value.", "There are imaginary modes at 4 of the 4 wavevectors that were calculated. The lowest calculated mode is 704i cm⁻¹ at M. It has 86% of its kinetic energy on O, and moves the atoms mostly perpendicular to c. O moves furthest.", "In a magnet with a gap, an imaginary mode of over half the spectrum's highest frequency may mean that the electrons' calculated state is itself unstable, or nearly so, to another order of charges or orbitals. Its size may then be far off, and it needn't show that the real crystal distorts.", "The remaining notes are on the crystal's structure and ground state.", "Without a U, the gap in r²SCAN of a compound with moments on an open d shell can be several times too narrow."], "on_the_method": {"known_error": "This calculation's forces are unsound, so the errors that the method had in our tests don't apply to it."}}, "run_times": {"this_property": ["r²SCAN single point, 47 runs (spin-polarised): from 19 s (18 atoms, 256 k-points) to 3.0 min (36 atoms, 128 k-points) on 16 vCPUs (AMD EPYC), summing to 81 min.", "PBEsol+U single point, 5 runs (18 atoms, spin-polarised): from 10 s (32 k-points, light settings) to 33 s (196 k-points) on 4 vCPUs (AMD EPYC), summing to 77 s.", "PBEsol+U search for the lowest filling of the orbitals, 2 runs (18 atoms, 12 k-points, spin-polarised, light settings): 7 to 47 s each on 4 vCPUs (AMD EPYC).", "PBEsol+U relaxation (18 atoms, 48 k-points, spin-polarised, 5 steps): 25 s on 4 vCPUs (AMD EPYC).", "PBEsol+U single point with band energies, 3 runs (18 atoms, 196 k-points, spin-polarised): from 15 s (bands at 37 k-points) to 24 s (bands at 63 k-points) on 16 vCPUs (AMD EPYC), summing to 55 s.", "PBEsol+U DFPT permittivity and Born charges with their ground state (18 atoms, 108 k-points, 144-point k-mesh for the field's response in a reduced basis, spin-polarised): 3.5 min on 16 vCPUs (AMD EPYC).", "phonopy, phonon spectrum and thermal properties from given force constants (9 atoms): 3 s on 4 vCPUs (AMD EPYC).", "phonopy, phonon density of states from given force constants (9 atoms): 2 s on 4 vCPUs (AMD EPYC).", "Together these used 23 vCPU-hours."]}}